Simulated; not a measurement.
{"what": "The passage of one Ga atom through graphene with a 21.8° tilt boundary of pentagons and heptagons.", "series": ["Metals through graphene with a 21.8° tilt boundary of pentagons and heptagons (the metal changes)", "Ga through openings in graphene (the opening changes)"], "method": "Plane-wave PAW DFT in our DFT code, with a smooth cutoff about 390 eV, Gaussian smearing of 0.05 eV, a dipole correction and a search for lower electronic states at each minimum and top. Structures, and every value that names no other method, are from r²SCAN+rVV10 on a shifted 2×2 k-mesh, at its own lattice constant. The values of HSE06+rVV10, rev-vdW-DF2, RPBE are single points at those structures, and not their own minima or saddles. HSE06's rVV10 has our DFT code's own fitted damping. RPBE has no dispersion. Each value under energies includes the change that r²SCAN+rVV10 gave on a shifted 4×4 k-mesh. The periodic cell is neutral, with one guest, and the sheet free-standing, with no substrate, metal film or field. Energies are static, with no zero-point or thermal terms, and with collinear spin and no spin–orbit coupling.", "search": "The learned potential PET-MAD-S 1.6 proposed the structures: it dropped the atom on up to ten spots of each face (or of one, where they're alike) and put it at 16 random places in the sheet, all within 2.3 Å of the defect's middle, and relaxed 11 ways through, of which 2 had their minima relaxed in DFT. The minima and tops given here were then relaxed in r²SCAN+rVV10, with every atom free and the cell fixed, the tops by a climbing elastic band. The atom was also dropped into the widest channel in r²SCAN+rVV10 itself. The path is the lowest over all those hops, which may be joined through copies by symmetry. Hops that looked far lower than the highest weren't climbed. No path was tried on which the atom stays behind in place of one of the sheet's, so a lower route may exist.", "lab_check": "The barriers are unchecked, as we found no measured one for a metal's passage through a known opening. Against related measurements, mostly on supported sheets or bulk crystals, r²SCAN+rVV10 missed two of our marks. Taking a top under the free atom's energy plus 0.3 eV as passable, it gave 4 of 5 reported outcomes (3 of them inferred with DFT's help), but not the only one that was blocked, Au at bilayer silica. For K on graphene it gave a binding 46% (0.46 eV) stronger, and a height just over 7% lower, than those on graphite, against marks of 25% and 7%. It met our marks on 6 bond lengths in graphene's holes (1.2% off on average; 4 are EXAFS fits of N-doped carbon powders) and on adatoms' sites and magnetism (5 of 6 right, but not Co's site).", "known_errors": "The search can miss a lower path or minimum. A second one, with other random starts and twice the effort, moved 5 of 58 random cases' barriers by over 0.1 eV: one down by 0.4 eV (53%), and four up by 8 to 14%. Another learned potential led DFT to a barrier over 0.1 eV lower in 2 of 27 (by 4 to 5%), and to such a deeper minimum in 1 of 28 (by 7% of its binding). Cells about twice as large moved 10 barriers by 0.05 eV on average (1.5% of their mean, but 45% of the smallest), and their binding energies by up to 7%, though the cases that depend most on the k-mesh weren't among them. In 4 cases VASP, on the same structures, differed by up to 0.02 eV in the barrier (at most 8%) and up to 0.13 eV in the binding energy (29% of that one).", "definitions": "A minimum counts if the guest has pulled none of the sheet's atoms from its place and lies within 3.1 Å of the defect's axis, or else only where no other was found. A landing is the lowest such one that an atom dropped from that side relaxed into, which can lie within the sheet, or at which the proposed paths stopped at over 0.5 Å from the middle on that side, if the way from there has the same top. A barrier is the path's top over that landing, so it leaves out the energy to get away again afterwards. The binding energy is the free atom's and the empty sheet's, less that of the deepest minimum that counts, which needn't lie on the path. A height is over the sheet's middle plane, as that lies about the atom. The solid metal is α-Ga.", "empty_sheet": {"cell": "C96", "unstrained_lattice_constant_A": 2.455, "faces_are_alike": true, "widest_straight_channel_radius_to_the_nuclei_A": 1.54, "buckling_A": 0.11, "cell_moment_muB": {"r²SCAN+rVV10": 0.0, "HSE06+rVV10": 0.0, "rev-vdW-DF2": 0.0, "RPBE": 0.0}, "work_function_of_the_upper_face_eV": 4.41, "about": "The cell holds two opposed boundaries, 9.7 Å apart, and its sides were relaxed before the guest came."}, "free_atom_moment_muB": {"r²SCAN+rVV10": 1.0, "HSE06+rVV10": 1.0, "rev-vdW-DF2": 1.0, "RPBE": 1.0}, "energies": {"barrier_from_above_eV": {"r²SCAN+rVV10": 7.21, "HSE06+rVV10": 7.58, "rev-vdW-DF2": 7.28, "RPBE": 7.06}, "binding_energy_eV": {"r²SCAN+rVV10": 1.67, "HSE06+rVV10": 1.74, "rev-vdW-DF2": 1.64, "RPBE": 1.13}, "top_over_the_free_atom_eV": {"r²SCAN+rVV10": 5.54, "HSE06+rVV10": 5.83, "rev-vdW-DF2": 5.64, "RPBE": 5.93}, "deepest_minimum_over_the_solid_metal_eV": {"r²SCAN+rVV10": 1.36}, "top_over_the_solid_metal_eV": {"r²SCAN+rVV10": 8.57}, "deepest_minimum_over_an_adatom_on_the_perfect_sheet_eV": {"r²SCAN+rVV10": -0.69, "HSE06+rVV10": -0.75, "rev-vdW-DF2": -0.63, "RPBE": -0.65}, "top_over_an_adatom_on_the_perfect_sheet_eV": {"r²SCAN+rVV10": 6.52, "HSE06+rVV10": 6.83, "rev-vdW-DF2": 6.65, "RPBE": 6.41}}, "agreement": {"barrier_from_above": "The 4 functionals span 0.52 eV (7% of r²SCAN+rVV10's value), and agree on the sign.", "binding_energy": "The 4 functionals span 0.61 eV (37% of r²SCAN+rVV10's value), and agree on the sign.", "top_over_the_free_atom": "The 4 functionals span 0.39 eV (7% of r²SCAN+rVV10's value), and agree on the sign."}, "rates": {"about": "log₁₀ of the passages a second of an atom at the upper landing, by Arrhenius's law with an assumed, and not calculated, attempt frequency of 10¹³ per second. It leaves out getting away on the far side, and the atom's leaving by easier ways.", "at_100_C": {"r²SCAN+rVV10": -84.4, "HSE06+rVV10": -89.4, "rev-vdW-DF2": -85.3, "RPBE": -82.4, "spread_in_decades": 7.0}, "at_400_C": {"r²SCAN+rVV10": -41.0, "HSE06+rVV10": -43.8, "rev-vdW-DF2": -41.5, "RPBE": -39.9, "spread_in_decades": 3.9}}, "landing_from_above": {"height_A": 2.2, "nearest_neighbours_A": {"C": [2.45, 2.45, 2.48, 2.49, 2.54]}, "guest_hirshfeld_moment_muB": 0.01, "guest_bader_charge_e": 0.6, "largest_move_of_a_sheet_atom_A": 0.11, "cell_moment_muB": {"r²SCAN+rVV10": 0.49, "HSE06+rVV10": 0.96, "rev-vdW-DF2": 0.0, "RPBE": 0.0}, "about_the_moments": "On so coarse a k-mesh a hybrid can give a sheet with little or no gap a false moment.", "work_function_of_the_upper_face_eV": 3.99}, "top_of_the_path": {"height_A": 0.06, "nearest_neighbours_A": {"C": [1.75, 1.76, 2.14]}, "guest_hirshfeld_moment_muB": 0.0, "guest_bader_charge_e": 1.39, "sheet_bonds_opened": ["C–C from 1.49 to 3.29 Å"], "largest_move_of_a_sheet_atom_A": 1.41, "cell_moment_muB": {"r²SCAN+rVV10": 0.0, "HSE06+rVV10": 0.0, "rev-vdW-DF2": 0.0, "RPBE": 0.0}, "work_function_of_the_upper_face_eV": 4.37, "energy_of_bending_the_sheet_alone_eV": 8.0}, "path": {"about": "From above to below, in r²SCAN+rVV10, without the finer mesh. Energies count from the landing from above, and the images' include the smearing's entropy.", "steps": [{"minimum_eV": 0.0, "height_A": 2.2, "nearest_neighbours_A": {"C": [2.45, 2.45, 2.48, 2.49, 2.54]}}, {"hop": "climbed", "top_eV": 7.16, "images_height_A": [2.2, 2.21, 2.18, 2.0, 0.06, -1.77, -2.18, -2.22, -2.2], "images_eV": [0.0, 0.2, 0.53, 3.0, 7.17, 4.09, 0.5, 0.24, 0.0], "images_cell_moment_muB": [0.5, 0.5, 0.0, 0.0, 0.0, 1.0, 0.0, 0.5, 0.5]}, {"minimum_eV": 0.0, "height_A": -2.2, "nearest_neighbours_A": {"C": [2.45, 2.45, 2.48, 2.49, 2.54]}}], "crosses_this_far_from_the_axis_A": 0.8}, "structures": {"about": "Cartesian positions in Å, from r²SCAN+rVV10, of the guest and of 24 of the sheet's atoms about its way.", "cell": [[13.051, 0.0, 0.0], [0.0, 19.346, 0.0], [0.0, 0.0, 14.0]], "empty": ["C -2.78 1.10 0.05", "C -1.43 0.72 0.05", "C 0.95 1.38 0.04", "C -0.44 1.71 0.04", "C 1.84 2.52 0.03", "C 1.38 3.87 0.01", "C -0.92 3.08 0.02", "C 3.74 -1.10 0.05", "C 3.26 2.38 0.04", "C 3.26 -2.38 0.04", "C -2.31 -3.41 0.02", "C 2.89 0.00 0.06", "C 1.50 0.00 0.05", "C 3.74 1.10 0.05", "C 1.84 -2.52 0.03", "C -0.44 -1.71 0.04", "C 0.95 -1.38 0.04", "C -0.92 -3.08 0.02", "C 0.00 -4.16 0.01", "C 1.38 -3.87 0.01", "C -1.43 -0.72 0.05", "C -3.64 0.00 0.06", "C -2.78 -1.10 0.05", "C -3.27 -2.38 0.04"], "landing_from_above": ["Ga -2.30 0.01 2.33", "C -2.79 1.11 0.15", "C -1.43 0.72 0.15", "C 0.95 1.39 0.08", "C -0.43 1.72 0.09", "C 1.85 2.52 0.05", "C 1.38 3.87 0.01", "C -0.91 3.08 0.05", "C 3.74 -1.11 0.11", "C 3.26 2.38 0.06", "C 3.26 -2.38 0.07", "C -2.32 -3.41 0.06", "C 2.89 0.00 0.11", "C 1.50 0.00 0.10", "C 3.74 1.11 0.10", "C 1.85 -2.52 0.06", "C -0.43 -1.72 0.10", "C 0.95 -1.39 0.09", "C -0.91 -3.08 0.07", "C 0.00 -4.16 0.03", "C 1.38 -3.87 0.03", "C -1.43 -0.72 0.15", "C -3.64 0.00 0.16", "C -2.79 -1.11 0.16", "C -3.27 -2.39 0.10"], "top_of_the_path": ["Ga 0.69 -0.38 -0.01", "C -2.71 1.07 -0.14", "C -1.32 0.70 -0.07", "C 1.02 1.62 -1.03", "C -0.38 1.76 -0.55", "C 1.92 2.69 -0.91", "C 1.43 3.98 -0.64", "C -0.89 3.11 -0.51", "C 3.63 -1.09 -0.34", "C 3.33 2.44 -0.89", "C 3.17 -2.32 0.22", "C -2.40 -3.46 0.58", "C 2.92 0.06 -0.92", "C 1.60 0.34 -1.32", "C 3.82 1.13 -0.88", "C 1.82 -2.62 0.72", "C -0.54 -1.88 0.90", "C 0.85 -1.69 1.16", "C -1.02 -3.20 0.76", "C -0.05 -4.24 0.73", "C 1.36 -3.96 0.67", "C -1.42 -0.77 0.45", "C -3.59 -0.01 0.06", "C -2.78 -1.10 0.36", "C -3.31 -2.37 0.46"]}, "run_times": ["relaxation with r²SCAN+rVV10 in our DFT code (2 atoms): 4 s on 8 vCPUs (AMD EPYC).", "starting structures, relaxed by the learned potential PET-MAD-S 1.6 (96 atoms): 95 s on 4 vCPUs (AMD EPYC).", "relaxation with r²SCAN+rVV10 in our DFT code (96 atoms): 37 s on 16 vCPUs (AMD EPYC).", "r²SCAN+rVV10 relaxations in our DFT code, with searches for lower electronic states, 7 runs (96 to 97 atoms): 43 to 663 s each on 16 vCPUs (AMD EPYC, Intel Xeon).", "a search for resting places and paths, by the learned potential PET-MAD-S 1.6 (97 atoms): 1,239 s on 8 vCPUs (Intel Xeon).", "r²SCAN+rVV10 climbing elastic band in our DFT code, with a search for lower electronic states at its top (97 atoms): 1,510 s on 16 vCPUs (AMD EPYC).", "single points in our DFT code, with searches for lower electronic states, by r²SCAN+rVV10, rev-vdW-DF2, RPBE, 4 runs (1 to 97 atoms): 255 to 520 s each on 16 vCPUs (AMD EPYC).", "HSE06+rVV10 single point in our DFT code, started from r²SCAN+rVV10's, with searches for lower electronic states, 4 runs (1 to 97 atoms): 20 to 33 s each on one H200.", "single points in our DFT code, with searches for lower electronic states, by r²SCAN+rVV10 (96 atoms): 153 s on 16 vCPUs (AMD EPYC).", "r²SCAN+rVV10 relaxation of the solid metal in our DFT code (4 atoms): 41 s on 8 vCPUs (Intel Xeon)."]}